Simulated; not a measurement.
{"formula": "MnRhPt3", "space_group": "Cmcm", "property": "orbital make-up of the electronic states", "method": {"name": "r²SCAN, with Löwdin's projections of the states", "program": "our DFT code", "known_error": "In our tests on 61 crystals, our DFT code and VASP agreed within 0.05 eV on a centre and 1 point on a share nine times in ten, but another choice of orbitals often changes a share by 10 to 60% of itself, and typically moves a centre by 0.1 eV, or by 0.3 for an early metal's d and 0.7 for a metal's p."}, "notes": ["Our DFT code projects the states on free atoms' orbitals, made orthogonal by Löwdin's method, and our own script averages over energy, so counts and shares are approximate.", "A shell's centre is the mean energy of the middle 80% of its filled states, over all its element's atoms, and its marks are the means around their 10% and 90% points. Its count includes its share of the bonds, so a formally empty shell has one too.", "Energies are from the Fermi level, and states are counted down to −12 eV. A shell may have gaps between its marks, so its centre is a mean and needn't be a level. Weight in a distant band can pull a mark far out, and the centre too.", "Densities of states are of both spins, and are converged to about 5%, except beside narrow peaks and in dips. Those at the Fermi level are averaged over about 0.1 eV, so beside a steep edge they take in its tail.", "The rest of the states lies in shells that aren't named, such as most elements' outer s, or in no orbital, as between the atoms. Most metals' empty p shells aren't projected on, so their neighbours' counts and shares take in part of that weight.", "These states are calculated without spin–orbit coupling, which would split Pt 5d.", "The remaining notes are on the crystal's structure and ground state.", "r²SCAN can give a metal moments that are too large, or that the real one lacks, and can choose the wrong order."], "structure": {"cell": {"a": 3.875, "b": 19.666, "c": 3.867}, "sites": [["Mn", "4c", 0, 0.1505, 0.25], ["Rh", "4c", 0, 0.3492, 0.25], ["Pt", "4c", 0, 0.5516, 0.25], ["Pt", "4c", 0, 0.7506, 0.25], ["Pt", "4c", 0, 0.9459, 0.25]], "relaxed_in": "r²SCAN", "starting_structure": "a calculated one from the Alexandria database"}, "values": {"filled_shells": {"Mn 3d": {"electrons_per_atom": 5.5, "centre_eV": -2.88, "lower_mark_eV": -5.2, "upper_mark_eV": -0.9}, "Rh 4d": {"electrons_per_atom": 8.3, "centre_eV": -2.62, "lower_mark_eV": -5.4, "upper_mark_eV": -0.5}, "Pt 5d": {"electrons_per_atom": 9.0, "centre_eV": -3.54, "lower_mark_eV": -5.9, "upper_mark_eV": -0.9}}, "states_at_the_fermi_level_per_eV_per_atom": 0.88, "mean_states_per_eV_per_atom_in_ranges_from_the_fermi_level": {"−1.5 to 0 eV": 1.2, "−0.3 to 0 eV": 0.93, "0 to 0.3 eV": 0.77, "0 to 1.5 eV": 0.54}, "shares_at_the_fermi_level_percent": {"Pt 5d": 53, "Rh 4d": 31, "Mn 3d": 6, "the rest": 10}, "states_at_the_fermi_level_per_eV_per_atom_of_its_element": {"Mn 3d": 0.26, "Rh 4d": 1.38, "Pt 5d": 0.78}}, "ground_state": {"method": "r²SCAN", "program": "our DFT code", "energy_above_hull_meV_per_atom": 52, "magnetic_order": "antiferromagnetic"}, "notes_on_the_results": {"notes": ["Within 1.5 eV of the Fermi level the density of states, per eV and atom and averaged over about 0.1 eV, is highest (1.44) at −1.05 eV. Within 1.5 eV of the Fermi level it is lowest (0.25) at the upper end of that range."]}, "run_times": {"this_property": ["Our DFT code, r²SCAN single point with density of states (10 atoms, 9×9×9 k-mesh, 17×17×17 k-mesh for the density of states, spin-polarised): 7.5 min on 16 vCPUs (Intel Xeon)."]}}